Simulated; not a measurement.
{"formula": "CsRbMnCl4", "space_group": "P2_1/m", "property": "magnetocrystalline anisotropy and orbital moments", "method": {"name": "r²SCAN with spin–orbit coupling, in the projected form, by second variation", "program": "dft", "known_error": "On insulators with first-row d³ or high-spin d⁵ ions in our tests, it missed the measured anisotropy by up to 0.35 meV per magnetic atom. On eight of those in the DFT code, second variation missed by up to 0.13 meV, which was half of that crystal's measured value, and gave the wrong sign for one with a tiny anisotropy. r²SCAN has no unique form for spins that can tilt. On 60 random magnets with small cells, in the DFT code but with older PAW data and coarser k-meshes, the spin–orbit part in its multicollinear form, which we trust less, differed from the projected form's by a median of 21%, and had the other sign for 6. In the projected form, second variation came within 10% of self-consistent runs for 56 of the 58 of those that had both."}, "notes": ["These values belong to the calculated collinear order, which may well not be the real one, and another order would have others.", "The anisotropy is for 0 K, and includes the dipolar energy. We haven't tested the orbital moments against measurements.", "An element's sites are numbered as they come in the structure.", "The remaining notes are on the crystal's structure and ground state.", "In our tests on five chlorides and bromides, the gap in r²SCAN with a U was up to 1.5 eV too narrow.", "r²SCAN+U+rVV10 can choose the wrong magnetic order, or give one to a crystal that really has none."], "caution": "The crystal's structure or ground state is in some doubt; see the notes after the results.", "structure": {"cell": {"a": 6.626, "b": 7.205, "c": 10.004, "beta": 112.37}, "sites": [["Cs", "2e", 0.1418, 0.25, 0.3992], ["Rb", "2e", 0.3106, 0.25, 0.977], ["Mn", "2e", 0.6716, 0.25, 0.7758], ["Cl", "2e", 0.8512, 0.25, 0.0328], ["Cl", "2e", 0.9157, 0.25, 0.6588], ["Cl", "4f", 0.5564, 0.489, 0.2798]], "relaxed_in": "r²SCAN+U+rVV10 (U = 1.7 eV on Mn)", "starting_structure": "a calculated one from the Alexandria database"}, "values": {"anisotropy_constant_MJ_per_m3": 0.009, "anisotropy_energy_meV_per_magnetic_atom": 0.012, "easy_axis": "[403]", "hard_axis": "[2 0 −1]", "direction_is_clear_of_the_known_error": false, "orbital_moments_μB": {"spins along [403]": {"Mn": 0.005}, "spins along b": {"Mn": 0.005}}}, "ground_state": {"method": "r²SCAN+U+rVV10", "program": "dft", "energy_above_hull_meV_per_atom": 38, "magnetic_order": "antiferromagnetic", "kind_of_order_is_decided_in_this_method": false}, "notes_on_the_results": {"notes": ["In the calculated order, spins are opposed in all of the Mn–Mn pairs at 6.10 Å and in all at 6.25 Å. The real crystal's pattern can be another.", "Spin–orbit coupling is added to the collinear state by second variation. In r²SCAN the spin moments within atomic spheres are Mn ±4.22, Cl1 ±0.05, Cl2 ±0.05, Cl3 ±0.05 μB. This calculation leaves out the U, so its moments and gap differ from the ground state's. Without spin–orbit coupling, and on a rough k-mesh, the gap is about 3.9 eV.", "The easiest direction comes out as [403]. Spins along b cost 0.0124 meV per magnetic atom more, and along [2 0 −1], the hardest, 0.0261. The barrier between the first two is K = 0.0090 MJ/m³. K is less than semilocal functionals usually miss by in an insulator, so which direction is easier isn't settled.", "In meV per magnetic atom, the energy along b less that along [403] is made of +0.0232 from spin–orbit coupling in second variation and −0.0108 from the dipolar fields between the atoms (without a sample's shape). Half the change in each element's spin–orbit energy is Cs +0.0027, Rb −0.0003, Mn +0.0134, Cl +0.0071. That splits what two elements cause together equally between them, and would add up to the first part if second order were exact.", "Orbital moments are means over a site's atoms, projected on orthogonalised (Löwdin) atomic orbitals, in second variation, and positive where parallel to the atom's spin.", "The dipolar part is summed over the spin density of the run without spin–orbit coupling. It leaves out each atom's field on itself, taking an atom to be all the points that lie nearest to it. With touching spheres as the atoms, it would be −0.0098 meV per magnetic atom, in place of −0.0108.", "In its projected form, r²SCAN sees the spin density only along the direction that is being tested, so a tilt of the spins away from that direction has no exchange field.", "The finest k-mesh has 192 points, with a smearing of 0.05 eV. The directions are compared by their free energies at that smearing. The PAW data and the cutoff, of 528 eV, are the defaults of the DFT code.", "The remaining notes are on the crystal's structure and ground state.", "The crystal's relaxation moved far from the starting structure.", "The magnetic order is undecided, since the lowest states are too close to rank with confidence.", "The gap depends on the order: in r²SCAN+U+rVV10 and on the same k-points, another state, with a net moment of 5.0 μB per formula unit, has a gap that is 0.16 eV narrower."]}, "run_times": {"this_property": ["r²SCAN single point (14 atoms, 24 k-points, spin-polarised): 48 s on 4 vCPUs (Intel Xeon).", "NumPy and SciPy, dipolar sum over the spin density: 24 s on 4 vCPUs (Intel Xeon).", "r²SCAN single point with force-theorem magnetic anisotropy, continued from the converged state, 2 runs (14 atoms, 24 k-points, spin-polarised): 2.0 min and 6.7 min (192-point k-mesh for the non-self-consistent bands) on 4 vCPUs (Intel Xeon).", "Together these used 40 vCPU-minutes."]}}